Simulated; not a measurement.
{"conductor": "CoSi2 (fluorite)", "space_group": "Fm-3m (225)", "shape": "a free-standing (100) film with both faces ending in Si", "atoms_in_the_bare_cut's_repeat": "Co4Si10", "cover_on_the_upper_face": "O", "nominal_thickness_nm_at_r²SCAN's_lattice": 1.24, "series": ["The (100) films of CoSi2 (fluorite) with both faces ending in Si, with O on the upper face", "Covers on the 1.24 nm (100) film of CoSi2 (fluorite) with both faces ending in Si"], "about": "The ballistic conductance counts the channels that are open along the current, with the atoms at rest. It's the most that this perfect periodic structure could pass, with ideal contacts, and isn't a resistivity: a real line conducts far less once it's longer than a mean free path, and roughness can scatter its surface's states most.", "method": "Plane-wave PAW DFT in VASP, in r²SCAN, PBEsol and RPBE, at 450 eV, with the datasets O, Si and Co, about 13 Å of vacuum and no dipole correction. The structure is r²SCAN's, and in PBEsol and RPBE it's scaled evenly to that method's own bulk volume, without being relaxed again. The self-consistent run, which gives the work function, has a Gaussian smearing of 0.06 eV, and k-points that span 60 Å or more. In its fixed potential we took the bands and their slopes at 1244 k-points in r²SCAN, on a mesh that is 3 times as fine near the Fermi level. Our own script then continued each level linearly across its cell of that mesh, found the chemical potential at 300 K, and averaged the number of open channels over the electrons' energies. The bulk's values are calculated likewise, along the same direction. The nominal thickness is that of a layer that holds the conductor's atoms at the bulk's mean volume for an atom. The adsorption energy is over the bare film and half of a molecule of O2, at 0 K and with no zero-point energy, so a negative one binds. 1 fΩ m² is 10⁻¹⁵ Ω m², and one quantum is 77.5 µS.", "structure_found_by": "It's a flat cut through the crystal. It keeps r²SCAN's bulk lattice along its plane, in the shortest repeat. PBEsol relaxed all its atoms, both as cut and from a shaken start with no symmetry. The shaken one ended no lower, to within 6 meV, so r²SCAN then relaxed the other. Longer repeats and other packings weren't searched, so it needn't be the lowest form, and a real film might reconstruct or break up. One O atom in each repeat was then set on the upper face at 6 places in turn, and the whole film was shaken and relaxed in PBEsol. Those ended up to 0.00 eV apart, and r²SCAN relaxed the lowest, in any symmetry that it nearly had and that cost it no energy. Other coverages, other orders and starts beneath the face weren't tried. The cover has one atom in each repeat of the bare film, or 7.1 per nm². It's perfectly ordered, so it changes the bands but scatters nothing. Its atoms lie 3.8 Å apart, in rows that are 3.8 Å apart and run at 0° to [011] and 45° to [001]. r²SCAN's relaxation has 0.1 eV of smearing, and k-points that span 40 Å or more. With those it also tried a start with parallel moments and one with mixed signs. The cell is 0.009 eV lower with moments, so it was relaxed again with them, and the other methods start from those. Each method's final run also started from larger moments, whose state is taken, with no further relaxation, if it's over 3 meV lower. Another magnetic order may be lower still.", "tests": "Our sums gave free electrons' exact conductance within 1% in one, two and three dimensions, but they can miscount at a node or a small gap, usually upwards, unless the mesh there is very fine. Several metals' bulk conductances are within about 1% of those that a second code, our DFT code, gave by another method, and CoSi's and CuAl2's within 3%. A finer mesh moved most tested bulks' by at most about 1%. In seven films, of Cu, Ru, Mo, NiAl, MoP, CoSi and NbAs, a cutoff of 600 eV, 5 Å more vacuum, denser k-points or a finer mesh for the bands moved r²SCAN's conductance by at most 1.1%, its excess energy by 0.4% and its work function by 0.03 eV (0.7%). ", "lab_check": "The conductance hasn't been checked against measurements. The work functions missed our check, on 24 clean faces of ten elements, in films of 1.5 nm or more, against Derry, Kern and Worth's recommended values (as arXiv:1902.07811 quotes them). On average r²SCAN's were 0.28 eV (5.9%) off, PBEsol's 0.20 eV (4.2%) and RPBE's 0.41 eV (8.7%), mostly too low, where our mark was 5%. Their changes between faces were 38 to 43% off, against a mark of 35%, though about 89% had the right sign.", "doubts": ["Some of these results are doubtful; see the notes after them."], "results": {"r²SCAN": {"ballistic_conductance_along": {"[011]": {"in_quanta_of_2e2_over_h_per_nm_of_width": 8.98, "per_area_of_the_cross_section_per_fOhm_m2": 0.561, "the_bulk's_per_fOhm_m2": 0.799, "over_the_bulk's": 0.703, "over_the_bare_film's": 0.684, "quanta_with_the_chemical_potential_shifted_by_eV": {"-0.2": 9.77, "-0.1": 9.54, "+0.1": 8.43, "+0.2": 8.02}, "percent_in_the_up_spin": 53, "conductivity_over_the_bulk's_if_all_states_had_one_lifetime": 0.527}, "[001]": {"in_quanta_of_2e2_over_h_per_nm_of_width": 8.98, "per_area_of_the_cross_section_per_fOhm_m2": 0.561, "the_bulk's_per_fOhm_m2": 0.793, "over_the_bulk's": 0.708, "over_the_bare_film's": 0.61, "quanta_with_the_chemical_potential_shifted_by_eV": {"-0.2": 9.72, "-0.1": 9.54, "+0.1": 8.45, "+0.2": 8.13}, "percent_in_the_up_spin": 52, "conductivity_over_the_bulk's_if_all_states_had_one_lifetime": 0.507}}, "density_of_states_at_the_chemical_potential_per_eV_and_atom_of_the_conductor": 0.309, "the_bulk's_density_of_states": 0.32, "mean_of_the_two_faces'_work_functions_eV": 4.88, "adsorption_energy_eV_per_atom": -3.38, "moments_in_the_atoms'_spheres_muB": {"least": -0.02, "most": 0.33, "sum": 0.55}}, "PBEsol": {"lengths_scaled_by": 0.9999, "ballistic_conductance_along": {"[011]": {"in_quanta_of_2e2_over_h_per_nm_of_width": 9.61, "per_area_of_the_cross_section_per_fOhm_m2": 0.6, "the_bulk's_per_fOhm_m2": 0.804, "over_the_bulk's": 0.747, "over_the_bare_film's": 0.717, "quanta_with_the_chemical_potential_shifted_by_eV": {"-0.2": 9.85, "-0.1": 9.62, "+0.1": 9.38, "+0.2": 8.54}, "percent_in_the_up_spin": 52, "conductivity_over_the_bulk's_if_all_states_had_one_lifetime": 0.483}, "[001]": {"in_quanta_of_2e2_over_h_per_nm_of_width": 9.37, "per_area_of_the_cross_section_per_fOhm_m2": 0.586, "the_bulk's_per_fOhm_m2": 0.806, "over_the_bulk's": 0.727, "over_the_bare_film's": 0.629, "quanta_with_the_chemical_potential_shifted_by_eV": {"-0.2": 10.1, "-0.1": 9.66, "+0.1": 9.18, "+0.2": 8.35}, "percent_in_the_up_spin": 51, "conductivity_over_the_bulk's_if_all_states_had_one_lifetime": 0.453}}, "density_of_states_at_the_chemical_potential_per_eV_and_atom_of_the_conductor": 0.469, "the_bulk's_density_of_states": 0.337, "mean_of_the_two_faces'_work_functions_eV": 4.88, "adsorption_energy_eV_per_atom": -3.28, "moments_in_the_atoms'_spheres_muB": {"least": 0.0, "most": 0.19, "sum": 0.33}}, "RPBE": {"lengths_scaled_by": 1.0134, "ballistic_conductance_along": {"[011]": {"in_quanta_of_2e2_over_h_per_nm_of_width": 8.92, "per_area_of_the_cross_section_per_fOhm_m2": 0.55, "the_bulk's_per_fOhm_m2": 0.783, "over_the_bulk's": 0.703, "over_the_bare_film's": 0.657, "quanta_with_the_chemical_potential_shifted_by_eV": {"-0.2": 9.75, "-0.1": 9.38, "+0.1": 8.62, "+0.2": 8.38}, "percent_in_the_up_spin": 54, "conductivity_over_the_bulk's_if_all_states_had_one_lifetime": 0.488}, "[001]": {"in_quanta_of_2e2_over_h_per_nm_of_width": 8.8, "per_area_of_the_cross_section_per_fOhm_m2": 0.543, "the_bulk's_per_fOhm_m2": 0.787, "over_the_bulk's": 0.69, "over_the_bare_film's": 0.588, "quanta_with_the_chemical_potential_shifted_by_eV": {"-0.2": 10.0, "-0.1": 9.38, "+0.1": 8.52, "+0.2": 8.23}, "percent_in_the_up_spin": 52, "conductivity_over_the_bulk's_if_all_states_had_one_lifetime": 0.462}}, "density_of_states_at_the_chemical_potential_per_eV_and_atom_of_the_conductor": 0.415, "the_bulk's_density_of_states": 0.354, "mean_of_the_two_faces'_work_functions_eV": 4.78, "adsorption_energy_eV_per_atom": -2.9, "moments_in_the_atoms'_spheres_muB": {"least": 0.0, "most": 0.25, "sum": 0.42}}}, "agreement_on_the_conductance_per_area": {"[011]": {"range_across_methods_as_percent_of_their_mean": 9, "it_is": "below the bulk's in every method"}, "[001]": {"range_across_methods_as_percent_of_their_mean": 8, "it_is": "below the bulk's in every method"}}, "inside_the_film": {"about": "In r²SCAN. The shares of the conductance along [011] weigh each state by its projections on the atoms' spheres, which favour d orbitals.", "layers": 9, "spacings_of_the_top_layers_in_the_bulk_and_here_A": [[1.328, 1.162], [1.328, 1.476], [1.328, 1.284]], "the_cover": {"atoms_per_nm2": 7.1, "height_over_the_conductor's_highest_atom_A": 1.13, "bonds_within_1.25_times_its_shortest_A": {"Si": [1.72, 1.72]}, "percent_of_the_conductance": 1.6}, "percent_of_the_conductance_by_layer_from_the_top": [["Si2", 4.7], ["Co", 10.5], ["Si2", 3.3], ["Co", 11.4], ["Si2", 4.5], ["Co", 17.8], ["Si2", 5.1], ["Co", 27.2], ["Si2", 13.9]]}, "structure_in_r²SCAN": {"repeat_A": [[3.757, 0.0, 0.0], [0.0, 3.757, 0.0]], "currents'_directions": {"[011]": [1.0, 0.0, 0.0], "[001]": [0.707, 0.707, 0.0]}, "atoms_A": [["Si", 3.687, 1.884, 7.516], ["Si", 1.813, 0.001, 7.516], ["Co", 1.809, 1.881, 8.817], ["Si", 1.814, 0.002, 10.15], ["Si", 3.687, 1.885, 10.15], ["Co", 3.693, 0.007, 11.47], ["Si", 3.68, 1.885, 12.813], ["Si", 1.814, -0.005, 12.813], ["Co", 1.802, 1.873, 14.177], ["Si", 1.803, 0.0, 15.461], ["Si", 3.685, 1.874, 15.461], ["Co", 3.656, -0.029, 16.937], ["Si", 3.792, 1.863, 18.099], ["Si", 1.791, 0.107, 18.099], ["O", 1.186, 1.257, 19.229]], "their_moments_muB": [0.0, 0.0, 0.02, 0.0, 0.0, 0.01, 0.0, 0.0, -0.02, 0.0, 0.0, 0.33, 0.06, 0.06, 0.06]}, "notes_on_the_results": {"doubts": ["It has moments in r²SCAN, unlike the bulk in these runs. r²SCAN tends to overestimate a metal's moments, so they may be too large or spurious."]}, "run_times": ["r²SCAN relaxation of a bulk crystal, in VASP, 4 runs (2 to 3 atoms): 14 to 49 s each on 16 vCPUs (AMD EPYC, Intel Xeon).", "r²SCAN bands of a bulk crystal, in VASP (3 atoms): 301 s on 32 vCPUs (AMD EPYC).", "PBEsol relaxation of a bulk crystal, in VASP, 4 runs (2 to 3 atoms): 5 to 26 s each on 16 vCPUs (AMD EPYC, Intel Xeon).", "PBEsol bands of a bulk crystal, in VASP (3 atoms): 138 s on 32 vCPUs (AMD EPYC).", "RPBE relaxation of a bulk crystal, in VASP, 4 runs (2 to 3 atoms): 9 to 20 s each on 16 vCPUs (AMD EPYC, Intel Xeon).", "RPBE bands of a bulk crystal, in VASP (3 atoms): 169 s on 32 vCPUs (AMD EPYC).", "PBEsol relaxation of a film, in VASP, 9 runs (14 to 15 atoms): 79 to 2,236 s each on 16 vCPUs (AMD EPYC, Intel Xeon).", "r²SCAN relaxation of a film, in VASP, 3 runs (14 to 15 atoms): 387 to 1,012 s each on 16 vCPUs (AMD EPYC, Intel Xeon).", "r²SCAN single point of a film, in VASP, 6 runs (14 to 15 atoms): 196 to 1,344 s each on 16 vCPUs (AMD EPYC).", "r²SCAN bands of a film, in VASP, 2 runs (14 to 15 atoms): 3,536 to 8,979 s each on 16 vCPUs (AMD EPYC, Intel Xeon).", "r²SCAN single point of a bulk crystal, in VASP, 2 runs (2 to 3 atoms): 27 to 85 s each on 16 vCPUs (AMD EPYC).", "PBEsol bands of a film, in VASP, 2 runs (14 to 15 atoms): 1,245 to 6,275 s each on 16 vCPUs (AMD EPYC, Intel Xeon).", "PBEsol single point of a bulk crystal, in VASP, 2 runs (2 to 3 atoms): 9 to 26 s each on 16 vCPUs (AMD EPYC, Intel Xeon).", "RPBE bands of a film, in VASP, 2 runs (14 to 15 atoms): 1,308 to 4,788 s each on 16 vCPUs (AMD EPYC, Intel Xeon).", "RPBE single point of a bulk crystal, in VASP, 2 runs (2 to 3 atoms): 9 to 27 s each on 16 vCPUs (AMD EPYC).", "PBEsol relaxation of a film, in VASP, which ended unfinished (15 atoms): 2,255 s on 16 vCPUs (AMD EPYC).", "r²SCAN relaxation of a film, in VASP, which ended unfinished (15 atoms): 2,021 s on 16 vCPUs (AMD EPYC).", "r²SCAN relaxation of a molecule, in VASP, 2 runs (2 atoms): 24 to 63 s each on 16 vCPUs (AMD EPYC).", "r²SCAN single point of a molecule, in VASP (2 atoms): 34 s on 16 vCPUs (AMD EPYC).", "PBEsol single point of a film, in VASP, 2 runs (14 to 15 atoms): 170 to 554 s each on 16 vCPUs (AMD EPYC).", "PBEsol relaxation of a molecule, in VASP, 2 runs (2 atoms): 14 to 30 s each on 16 vCPUs (AMD EPYC).", "PBEsol single point of a molecule, in VASP (2 atoms): 14 s on 16 vCPUs (AMD EPYC).", "RPBE single point of a film, in VASP, 2 runs (14 to 15 atoms): 103 to 342 s each on 16 vCPUs (AMD EPYC, Intel Xeon).", "RPBE relaxation of a molecule, in VASP, 2 runs (2 atoms): 17 to 28 s each on 16 vCPUs (AMD EPYC).", "RPBE single point of a molecule, in VASP (2 atoms): 13 s on 16 vCPUs (AMD EPYC)."]}